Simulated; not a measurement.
{"formula": "CsTl2U3S8", "space_group": "Cm", "property": "Bader charges", "method": {"name": "r²SCAN+rVV10, with Bader's analysis of the density", "program": "our DFT code", "known_error": "In our tests on over 100 crystals, our DFT code's and VASP's mean charges of an element differed by 0.01 e in the median, and by about 0.3 e at most, in perchlorates, where our DFT code's match a calculation with all the electrons."}, "notes": ["Sites are numbered by element in the order of the structure's list, and are given only where an element's atoms differ by 0.05 e or more.", "A Bader charge is not an oxidation state: in a salt it's usually smaller, and in an alloy it also counts how the atoms share the space.", "Our own script averages the atoms' charges, and gives any maximum of the density on a bond between two like atoms of a non-metal or metalloid to those atoms.", "The values leave out spin–orbit coupling.", "The remaining notes are on the crystal's structure and ground state.", "A partly filled 5f shell has several states in r²SCAN, and a calculation can end in one that is up to 0.1 eV per atom above the lowest, with another gap and another ranking of the magnetic orders. An order of the 5f electrons can distort a crystal far more here than it really does: in our tests it strained a cubic one by 3.5%.", "The ground state's moments on uranium are the spins alone, without the orbital moments that spin–orbit coupling brings. The real moments on uranium, and their order, may be quite different, or they may vanish.", "r²SCAN puts the filled 5f levels of uranium too high and the empty ones too low, so the real gap may be much wider than r²SCAN's.", "The ground state's two gaps alone don't show whether spin–orbit coupling has inverted the bands.", "With spin–orbit coupling a gap in r²SCAN+rVV10 is usually too narrow, unless the bands are inverted, so it needn't be nearer the real one than the gap without.", "r²SCAN+rVV10 can choose the wrong magnetic order, or give one to a crystal that really has none."], "caution": "The crystal's structure or ground state is in some doubt; see the notes after the results.", "structure": {"cell": {"a": 13.795, "b": 8.178, "c": 10.2, "beta": 128.36}, "sites": [["Cs", "2a", 0, 0, 0], ["Tl", "2a", 0.2897, 0, 0.9618], ["Tl", "2a", 0.6254, 0, 0.1741], ["U", "2a", 0.2829, 0, 0.545], ["U", "4b", 0.0283, 0.2519, 0.5341], ["S", "2a", 0.0225, 0, 0.6937], ["S", "2a", 0.0337, 0, 0.3606], ["S", "2a", 0.5287, 0, 0.7177], ["S", "2a", 0.5378, 0, 0.3761], ["S", "4b", 0.2749, 0.2236, 0.7237], ["S", "4b", 0.2829, 0.22, 0.3557]], "relaxed_in": "r²SCAN+rVV10", "starting_structure": "a calculated one from the Alexandria database"}, "values": {"mean_charges_e": {"Cs": 0.84, "Tl": 0.58, "U": 2.14, "S": -1.05}, "charges_of_unlike_sites_e": {"Tl1": 0.55, "Tl2": 0.6, "S1": -1.04, "S2": -1.12, "S3": -1.1, "S4": -1.03, "S5": -1.03, "S6": -1.04}, "mean_basin_volumes_Å3": {"Cs": 39.4, "Tl": 36.7, "U": 19.5, "S": 32.8}}, "ground_state": {"method": "r²SCAN+rVV10", "program": "our DFT code", "energy_above_hull_meV_per_atom": 68, "magnetic_order": "ferromagnetic", "kind_of_order_is_decided_in_this_method": false}, "notes_on_the_results": {"notes": ["The basins leave out 4% of the cell, where the density is under 0.001 electrons per bohr³.", "The remaining notes are on the crystal's structure and ground state.", "The crystal's relaxation moved far from the starting structure.", "The crystal's relaxation began in space group R3m with 14 atoms in the primitive cell, and didn't keep that symmetry."]}, "run_times": {"this_property": ["Our DFT code, r²SCAN+rVV10 single point with Bader charges (14 atoms, 100 k-points, spin-polarised): 4.9 min on 16 vCPUs (Intel Xeon)."]}}